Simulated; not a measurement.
{"formula": "InPO4·H2O", "space_group": "P-1", "property": "Bader charges", "method": {"name": "r²SCAN, with Bader's analysis of the density", "program": "our DFT code", "known_error": "In our tests on over 100 crystals, our DFT code's and VASP's mean charges of an element differed by 0.01 e in the median, and by about 0.3 e at most, in perchlorates, where our DFT code's match a calculation with all the electrons."}, "notes": ["Sites are numbered by element in the order of the structure's list, and are given only where an element's atoms differ by 0.05 e or more.", "A Bader charge is not an oxidation state: in a salt it's usually smaller, and in an alloy it also counts how the atoms share the space.", "Our own script averages the atoms' charges, and gives any maximum of the density on a bond between two like atoms of a non-metal or metalloid to those atoms.", "The remaining notes are on the crystal's structure and ground state.", "The gap in r²SCAN is typically 20 to 30% too narrow, by our tests."], "structure": {"cell": {"a": 5.453, "b": 5.531, "c": 6.563, "alpha": 97.44, "beta": 94.6, "gamma": 107.34}, "sites": [["In", "2i", 0.1404, 0.232, 0.2204], ["H", "2i", 0.4072, 0.8532, 0.2537], ["H", "2i", 0.4161, 0.8735, 0.7868], ["P", "2i", 0.2316, 0.3762, 0.7447], ["O", "2i", 0.0839, 0.271, 0.5307], ["O", "2i", 0.1392, 0.1604, 0.8816], ["O", "2i", 0.1714, 0.618, 0.8413], ["O", "2i", 0.4232, 0.0365, 0.2651], ["O", "2i", 0.4733, 0.5645, 0.2507]], "relaxed_in": "r²SCAN", "starting_structure": "a measured one from the Crystallography Open Database"}, "values": {"mean_charges_e": {"In": 2.13, "H": 0.65, "P": 3.88, "O": -1.46}, "charges_of_unlike_sites_e": {"O1": -1.52, "O2": -1.5, "O3": -1.51, "O4": -1.27, "O5": -1.52}, "mean_basin_volumes_Å3": {"In": 11.4, "H": 1.5, "P": 2.8, "O": 15.1}}, "ground_state": {"method": "r²SCAN", "program": "our DFT code", "energy_above_hull_meV_per_atom": 0, "magnetic_order": "none"}, "run_times": {"this_property": ["Our DFT code, r²SCAN single point with Bader charges (18 atoms, 216 k-points): 12 s on 16 vCPUs (AMD EPYC)."]}}